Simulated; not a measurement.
{"series": "Ions by the loss of H from GaHMeₙ, in the gas", "what_changes": "the number of Me ligands, n", "about": "These values are gathered from the members' own records, and the series may have further members that aren't given here. A pair of members is compared in the methods that have both. The methods disagree on it if two put it in opposite orders, each by more than any stated margin, and it's otherwise too close to tell if one is within that margin. Signs are counted likewise. A percentage is null where the mean size is within the margin. Agreement between methods doesn't show that they're right.", "quantities": [{"quantity": "the threshold at 0 K of dissociative attachment, with the electron on what is lost, in eV", "methods_and_checks": ["A threshold is the least energy that an electron has to bring for the parts at rest, with no barrier or resonance calculated, and a negative one means that the step gives out energy. Single points in PySCF, in a triple-zeta basis with diffuse functions (quadruple zeta for CCSD(T)), on ωB97X-D3(BJ) structures, with a shared spin–orbit shift and, unless the value is vertical, zero-point energy. A member may never have been made. Each ion has the lowest form that any start reached. Other isomers weren't searched for, and may lie lower. Thresholds of attachment aren't checked against measurements."], "members": [{"member": "e⁻ + GaH → Ga + H⁻", "ωB97M-V": 2.03, "PBE0-D3(BJ)": 2.1, "r²SCAN-D4": 2.06, "B2GP-PLYP-D3(BJ)": 2.21, "CCSD(T)": 2.08}, {"member": "e⁻ + GaHMe → GaMe + H⁻", "ωB97M-V": 0.79, "PBE0-D3(BJ)": 1.02, "r²SCAN-D4": 1.07, "B2GP-PLYP-D3(BJ)": 1.03, "CCSD(T)": 0.83}, {"member": "e⁻ + GaHMe2 → GaMe2 + H⁻", "ωB97M-V": 2.66, "PBE0-D3(BJ)": 2.7, "r²SCAN-D4": 2.64, "B2GP-PLYP-D3(BJ)": 2.84, "CCSD(T)": 2.74}], "agreement": {"margin": 0.05, "all methods": {"on_each_member's_sign": {"agree": 3, "disagree": 0}, "on_each_pair's_order": {"agree": 3, "disagree": 0}}, "PBE0-D3(BJ) against ωB97M-V": {"on_each_member's_sign": {"agree": 3, "disagree": 0}, "on_each_pair's_order": {"agree": 3, "disagree": 0}, "mean_difference": 0.113, "mean_absolute_difference_as_percent_of_the_mean_size": 6.2, "mean_absolute_difference_in_changes_between_members_as_percent_of_their_mean_size": 10.2}, "r²SCAN-D4 against ωB97M-V": {"on_each_member's_sign": {"agree": 3, "disagree": 0}, "on_each_pair's_order": {"agree": 3, "disagree": 0}, "mean_difference": 0.0967, "mean_absolute_difference_as_percent_of_the_mean_size": 6.0, "mean_absolute_difference_in_changes_between_members_as_percent_of_their_mean_size": 16.0}, "B2GP-PLYP-D3(BJ) against ωB97M-V": {"on_each_member's_sign": {"agree": 3, "disagree": 0}, "on_each_pair's_order": {"agree": 3, "disagree": 0}, "mean_difference": 0.2, "mean_absolute_difference_as_percent_of_the_mean_size": 10.9, "mean_absolute_difference_in_changes_between_members_as_percent_of_their_mean_size": 3.2}, "CCSD(T) against ωB97M-V": {"on_each_member's_sign": {"agree": 3, "disagree": 0}, "on_each_pair's_order": {"agree": 3, "disagree": 0}, "mean_difference": 0.0567, "mean_absolute_difference_as_percent_of_the_mean_size": 3.1, "mean_absolute_difference_in_changes_between_members_as_percent_of_their_mean_size": 2.1}}}, {"quantity": "the threshold at 0 K of dissociative ionisation, in eV", "methods_and_checks": ["A threshold is the least energy that an electron has to bring for the parts at rest, with no barrier or resonance calculated, and a negative one means that the step gives out energy. Single points in PySCF, in a triple-zeta basis with diffuse functions (quadruple zeta for CCSD(T)), on ωB97X-D3(BJ) structures, with a shared spin–orbit shift and, unless the value is vertical, zero-point energy. A member may never have been made. Each ion has the lowest form that any start reached. Other isomers weren't searched for, and may lie lower. The check that follows covers only the members that are marked as within it. On 16 measured thresholds of dissociative ionisation (of halomethanes, three hydrides and three carbonyls), ωB97M-V is off by a mean of 0.25 eV (2.1%), which passes the limit of 3% that was set beforehand, as do its trends."], "members": [{"member": "e⁻ + GaH → Ga⁺ + H + 2 e⁻", "ωB97M-V": 8.71, "PBE0-D3(BJ)": 8.72, "r²SCAN-D4": 8.9, "B2GP-PLYP-D3(BJ)": 8.66, "CCSD(T)": 8.78}, {"member": "e⁻ + GaHMe → GaMe⁺ + H + 2 e⁻", "ωB97M-V": 9.37, "PBE0-D3(BJ)": 9.32, "r²SCAN-D4": 9.48, "B2GP-PLYP-D3(BJ)": 9.3, "CCSD(T)": 9.44}, {"member": "e⁻ + GaHMe2 → GaMe2⁺ + H + 2 e⁻", "ωB97M-V": 9.3, "PBE0-D3(BJ)": 9.19, "r²SCAN-D4": 9.32, "B2GP-PLYP-D3(BJ)": 9.22, "CCSD(T)": 9.41}], "agreement": {"margin": 0.05, "all methods": {"on_each_member's_sign": {"agree": 3, "disagree": 0}, "on_each_pair's_order": {"agree": 2, "disagree": 0, "too_close_to_tell": 1}}, "PBE0-D3(BJ) against ωB97M-V": {"on_each_member's_sign": {"agree": 3, "disagree": 0}, "on_each_pair's_order": {"agree": 3, "disagree": 0}, "mean_difference": -0.05, "mean_absolute_difference_as_percent_of_the_mean_size": 0.6, "mean_absolute_difference_in_changes_between_members_as_percent_of_their_mean_size": 18.2}, "r²SCAN-D4 against ωB97M-V": {"on_each_member's_sign": {"agree": 3, "disagree": 0}, "on_each_pair's_order": {"agree": 3, "disagree": 0}, "mean_difference": 0.107, "mean_absolute_difference_as_percent_of_the_mean_size": 1.2, "mean_absolute_difference_in_changes_between_members_as_percent_of_their_mean_size": 25.8}, "B2GP-PLYP-D3(BJ) against ωB97M-V": {"on_each_member's_sign": {"agree": 3, "disagree": 0}, "on_each_pair's_order": {"agree": 3, "disagree": 0}, "mean_difference": -0.0667, "mean_absolute_difference_as_percent_of_the_mean_size": 0.7, "mean_absolute_difference_in_changes_between_members_as_percent_of_their_mean_size": 4.5}, "CCSD(T) against ωB97M-V": {"on_each_member's_sign": {"agree": 3, "disagree": 0}, "on_each_pair's_order": {"agree": 2, "disagree": 0, "too_close_to_tell": 1}, "mean_difference": 0.0833, "mean_absolute_difference_as_percent_of_the_mean_size": 0.9, "mean_absolute_difference_in_changes_between_members_as_percent_of_their_mean_size": 6.1}}}, {"quantity": "the threshold at 0 K of dissociative attachment, with the electron on what remains, in eV", "methods_and_checks": ["A threshold is the least energy that an electron has to bring for the parts at rest, with no barrier or resonance calculated, and a negative one means that the step gives out energy. Single points in PySCF, in a triple-zeta basis with diffuse functions (quadruple zeta for CCSD(T)), on ωB97X-D3(BJ) structures, with a shared spin–orbit shift and, unless the value is vertical, zero-point energy. A member may never have been made. Each ion has the lowest form that any start reached. Other isomers weren't searched for, and may lie lower. Thresholds of attachment aren't checked against measurements."], "members": [{"member": "e⁻ + GaH → Ga⁻ + H", "note": "One determinant may give only part of the spin–orbit lowering of the free Ga⁻, so thresholds that produce it may be too high.", "ωB97M-V": 2.62, "PBE0-D3(BJ)": 2.35, "r²SCAN-D4": 2.32, "B2GP-PLYP-D3(BJ)": 2.54, "CCSD(T)": 2.55}, {"member": "e⁻ + GaHMe2 → GaMe2⁻ + H", "ωB97M-V": 2.44, "PBE0-D3(BJ)": 2.4, "r²SCAN-D4": 2.43, "B2GP-PLYP-D3(BJ)": 2.42, "CCSD(T)": 2.41}], "agreement": {"margin": 0.05, "all methods": {"on_each_member's_sign": {"agree": 2, "disagree": 0}, "on_each_pair's_order": {"agree": 0, "disagree": 1}}, "PBE0-D3(BJ) against ωB97M-V": {"on_each_member's_sign": {"agree": 2, "disagree": 0}, "on_each_pair's_order": {"agree": 0, "disagree": 0, "too_close_to_tell": 1}, "mean_difference": -0.155, "mean_absolute_difference_as_percent_of_the_mean_size": 6.1, "mean_absolute_difference_in_changes_between_members_as_percent_of_their_mean_size": 127.8}, "r²SCAN-D4 against ωB97M-V": {"on_each_member's_sign": {"agree": 2, "disagree": 0}, "on_each_pair's_order": {"agree": 0, "disagree": 1}, "mean_difference": -0.155, "mean_absolute_difference_as_percent_of_the_mean_size": 6.1, "mean_absolute_difference_in_changes_between_members_as_percent_of_their_mean_size": 161.1}, "B2GP-PLYP-D3(BJ) against ωB97M-V": {"on_each_member's_sign": {"agree": 2, "disagree": 0}, "on_each_pair's_order": {"agree": 1, "disagree": 0}, "mean_difference": -0.05, "mean_absolute_difference_as_percent_of_the_mean_size": 2.0, "mean_absolute_difference_in_changes_between_members_as_percent_of_their_mean_size": 33.3}, "CCSD(T) against ωB97M-V": {"on_each_member's_sign": {"agree": 2, "disagree": 0}, "on_each_pair's_order": {"agree": 1, "disagree": 0}, "mean_difference": -0.05, "mean_absolute_difference_as_percent_of_the_mean_size": 2.0, "mean_absolute_difference_in_changes_between_members_as_percent_of_their_mean_size": 22.2}}}]}